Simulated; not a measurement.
{"formula": "Cs2FeO4", "space_group": "Pnma", "property": "phonon spectrum", "method": {"name": "harmonic phonons by finite displacements in r²SCAN+U", "program": "The DFT code for the forces and phonopy 4.13 for the interpolation, with our own scripts for the force constants and sums", "known_error": "In our tests of r²SCAN on magnetic insulators, mostly with a U, the highest optical frequency at Γ, without any longitudinal shift, was typically 1% from the measured one and at worst 35% (17 crystals), and the entropy, which lacks the spins' part, up to 22% too low (4)."}, "notes": ["The force constants are from frozen waves at 8 distinct wavevectors, on a superlattice that is at least 12 Å across.", "The LO–TO splitting is from Born charges and ε∞ found by perturbation theory with PBEsol+U, on the crystal as relaxed in PBEsol+U, with a U of 3.5 eV on Fe, so the longitudinal modes and the highest frequency are less sure than the rest.", "The optical frequencies at Γ are without the shift of the longitudinal modes.", "The sums over the modes are given whether or not the crystal survives to each temperature, and leave out anharmonicity, thermal expansion and the spins' part.", "An instability between the calculated wavevectors could be missed, as could a weak one to a uniform strain.", "The Debye temperature is that of a Debye spectrum with the same mean frequency, and can lie far from the usual one, which rests on the sound waves.", "The dispersion's lines are in the reciprocal axes of the conventional cell, and run from Γ up to the wave that doubles the primitive cell. A point with * is interpolated, which is least sure for the lowest branches, and can make a real mode imaginary. At ζ = 0 the longitudinal modes have their shift for that direction.", "Wavevectors q are in the reciprocal axes of the conventional cell.", "The remaining notes are on the crystal's structure and ground state.", "In our tests on oxides, the gap in r²SCAN with a U missed measured ones by 0.5 eV on average, and was about as often too wide as too narrow.", "r²SCAN+U can choose the wrong magnetic order, or give one to a crystal that really has none."], "caution": "The crystal's structure or ground state is in some doubt; see the notes after the results.", "structure": {"cell": {"a": 8.429, "b": 6.274, "c": 11.113}, "sites": [["Cs", "4c", 0.0152, 0.25, 0.1939], ["Cs", "4c", 0.3338, 0.25, 0.9087], ["Fe", "4c", 0.2625, 0.25, 0.5811], ["O", "4c", 0.2038, 0.25, 0.4397], ["O", "4c", 0.4564, 0.25, 0.5891], ["O", "8d", 0.1916, 0.036, 0.6473]], "relaxed_in": "r²SCAN+U (U = 2.5 eV on Fe)", "starting_structure": "a calculated one from the Materials Project"}, "values": {"has_imaginary_modes": false, "highest_frequency_cm-1": 888, "optical_frequencies_at_gamma_cm-1": [34, 39, 45, 47, 47, 50, 52, 53, 53, 54, 54, 56, 59, 61, 64, 64, 66, 68, 68, 79, 80, 82, 82, 86, 89, 93, 94, 97, 100, 103, 103, 104, 105, 106, 107, 108, 113, 113, 114, 115, 115, 116, 118, 121, 121, 321, 323, 324, 325, 325, 326, 328, 328, 335, 336, 336, 336, 338, 340, 340, 340, 345, 347, 350, 356, 835, 835, 836, 837, 841, 844, 844, 844, 845, 846, 846, 854, 864, 864, 877, 879], "highest_longitudinal_frequency_at_gamma_cm-1": 888, "frequencies_at_zone_boundary_cm-1": {"q = (0, 0, 1/2)": [24, 24, 25, 25, 42, 42, 47, 47, 49, 49, 53, 53, 56, 56, 57, 57, 60, 60, 62, 62, 66, 66, 81, 81, 81, 81, 88, 88, 94, 94, 101, 101, 104, 104, 104, 104, 111, 111, 111, 111, 114, 114, 115, 115, 117, 117, 133, 133, 322, 322, 325, 325, 326, 326, 328, 328, 336, 336, 337, 337, 340, 340, 340, 340, 345, 345, 354, 354, 835, 835, 837, 837, 842, 842, 844, 844, 845, 845, 859, 859, 872, 872, 880, 880], "q = (1/2, 0, 0)": [31, 31, 31, 31, 44, 44, 48, 48, 50, 50, 52, 52, 56, 56, 57, 57, 64, 64, 65, 65, 66, 66, 80, 80, 81, 81, 88, 88, 93, 93, 96, 96, 105, 105, 106, 106, 109, 109, 110, 110, 113, 113, 116, 116, 120, 120, 131, 131, 322, 322, 326, 326, 326, 326, 326, 326, 335, 335, 337, 337, 338, 338, 340, 340, 349, 349, 351, 351, 835, 835, 837, 837, 842, 842, 844, 844, 845, 845, 855, 855, 874, 874, 885, 885], "q = (1/2, 0, 1/2)": [34, 34, 37, 37, 38, 38, 38, 38, 51, 51, 56, 56, 60, 60, 60, 60, 61, 61, 65, 65, 68, 68, 73, 73, 82, 82, 87, 87, 94, 94, 97, 97, 106, 106, 108, 108, 110, 110, 113, 113, 113, 113, 116, 116, 122, 122, 124, 124, 323, 323, 326, 326, 326, 326, 326, 326, 336, 336, 337, 337, 337, 337, 340, 340, 349, 349, 350, 350, 836, 836, 837, 837, 844, 844, 844, 844, 845, 845, 852, 852, 877, 877, 882, 882], "q = (0, 1/2, 0)": [40, 40, 40, 40, 46, 46, 48, 48, 51, 51, 51, 51, 55, 55, 57, 57, 63, 63, 64, 64, 71, 71, 71, 71, 87, 87, 92, 92, 94, 94, 97, 97, 100, 100, 103, 103, 112, 112, 113, 113, 118, 118, 118, 118, 121, 121, 124, 124, 321, 321, 323, 323, 329, 329, 330, 330, 333, 333, 337, 337, 342, 342, 346, 346, 350, 350, 352, 352, 835, 835, 836, 836, 841, 841, 842, 842, 854, 854, 858, 858, 865, 865, 881, 881], "q = (0, 1/2, 1/2)": [42, 42, 43, 43, 43, 43, 47, 47, 50, 50, 51, 51, 53, 53, 57, 57, 60, 60, 65, 65, 71, 71, 73, 73, 86, 86, 93, 93, 94, 94, 97, 97, 102, 102, 102, 102, 112, 112, 113, 113, 116, 116, 119, 119, 123, 123, 124, 124, 321, 321, 322, 322, 329, 329, 330, 330, 332, 332, 338, 338, 341, 341, 346, 346, 350, 350, 352, 352, 834, 834, 836, 836, 841, 841, 841, 841, 854, 854, 859, 859, 864, 864, 882, 882], "q = (1/2, 1/2, 0)": [42, 42, 42, 42, 48, 48, 48, 48, 53, 53, 53, 53, 56, 56, 56, 56, 63, 63, 63, 63, 76, 76, 76, 76, 90, 90, 90, 90, 93, 93, 93, 93, 101, 101, 101, 101, 113, 113, 113, 113, 118, 118, 118, 118, 123, 123, 123, 123, 322, 322, 322, 322, 331, 331, 331, 331, 335, 335, 335, 335, 342, 342, 342, 342, 349, 349, 349, 349, 835, 835, 835, 835, 842, 842, 842, 842, 859, 859, 859, 859, 872, 872, 872, 872], "q = (1/2, 1/2, 1/2)": [44, 44, 44, 44, 48, 48, 48, 48, 52, 52, 52, 52, 55, 55, 55, 55, 64, 64, 64, 64, 76, 76, 76, 76, 90, 90, 90, 90, 94, 94, 94, 94, 101, 101, 101, 101, 113, 113, 113, 113, 118, 118, 118, 118, 122, 122, 122, 122, 322, 322, 322, 322, 330, 330, 330, 330, 337, 337, 337, 337, 341, 341, 341, 341, 349, 349, 349, 349, 835, 835, 835, 835, 841, 841, 841, 841, 857, 857, 857, 857, 874, 874, 874, 874]}, "dispersion_cm-1": {"(ζ, 0, 0)": {"ζ = 0": [0, 0, 0, 34, 39, 45, 47, 47, 50, 52, 53, 54, 54, 54, 56, 59, 61, 64, 64, 67, 68, 68, 79, 80, 82, 82, 86, 89, 93, 94, 97, 100, 103, 104, 105, 106, 107, 108, 113, 113, 114, 115, 115, 116, 118, 118, 121, 143, 321, 323, 324, 325, 325, 326, 328, 328, 335, 336, 336, 336, 338, 340, 340, 340, 347, 350, 353, 356, 835, 835, 836, 838, 841, 844, 844, 844, 845, 846, 846, 864, 864, 877, 878, 888], "ζ = 1/4*": [17, 17, 29, 36, 41, 42, 46, 47, 49, 52, 52, 52, 53, 55, 56, 61, 61, 64, 66, 66, 67, 73, 74, 80, 82, 82, 87, 89, 93, 93, 95, 99, 102, 104, 105, 107, 108, 108, 112, 113, 113, 114, 116, 117, 118, 119, 123, 139, 322, 323, 324, 325, 325, 327, 327, 327, 335, 335, 336, 336, 338, 339, 340, 340, 348, 349, 353, 353, 835, 835, 837, 837, 841, 843, 844, 844, 845, 845, 849, 862, 869, 876, 879, 888], "ζ = 1/2": [31, 31, 31, 31, 44, 44, 48, 48, 50, 50, 52, 52, 56, 56, 57, 57, 64, 64, 65, 65, 66, 66, 80, 80, 81, 81, 88, 88, 93, 93, 96, 96, 105, 105, 106, 106, 109, 109, 110, 110, 113, 113, 116, 116, 120, 120, 131, 131, 322, 322, 326, 326, 326, 326, 326, 326, 335, 335, 337, 337, 338, 338, 340, 340, 349, 349, 351, 351, 835, 835, 837, 837, 842, 842, 844, 844, 845, 845, 855, 855, 874, 874, 885, 885]}, "(0, ζ, 0)": {"ζ = 0": [0, 0, 0, 34, 39, 45, 47, 47, 50, 52, 53, 53, 54, 54, 56, 59, 61, 64, 64, 66, 68, 68, 79, 82, 82, 86, 89, 93, 94, 94, 97, 100, 103, 103, 104, 105, 106, 107, 108, 113, 114, 115, 115, 116, 118, 121, 121, 142, 321, 323, 324, 325, 325, 326, 328, 328, 335, 336, 336, 338, 340, 340, 340, 342, 345, 347, 350, 356, 835, 835, 836, 837, 841, 844, 844, 845, 846, 846, 854, 864, 864, 877, 879, 882], "ζ = 1/4*": [22, 23, 36, 41, 41, 45, 48, 49, 50, 50, 51, 55, 55, 56, 57, 58, 59, 62, 62, 64, 65, 73, 79, 79, 85, 88, 89, 91, 92, 94, 98, 100, 100, 102, 102, 105, 109, 110, 110, 114, 116, 116, 117, 118, 119, 119, 120, 136, 321, 322, 323, 324, 327, 328, 329, 329, 332, 335, 336, 338, 340, 342, 342, 345, 347, 350, 350, 354, 834, 835, 836, 837, 840, 843, 844, 844, 849, 850, 856, 862, 864, 872, 877, 882], "ζ = 1/2": [40, 40, 40, 40, 46, 46, 48, 48, 51, 51, 51, 51, 55, 55, 57, 57, 63, 63, 64, 64, 71, 71, 71, 71, 87, 87, 92, 92, 94, 94, 97, 97, 100, 100, 103, 103, 112, 112, 113, 113, 118, 118, 118, 118, 121, 121, 124, 124, 321, 321, 323, 323, 329, 329, 330, 330, 333, 333, 337, 337, 342, 342, 346, 346, 350, 350, 352, 352, 835, 835, 836, 836, 841, 841, 842, 842, 854, 854, 858, 858, 865, 865, 881, 881]}, "(0, 0, ζ)": {"ζ = 0": [0, 0, 0, 34, 40, 45, 47, 47, 50, 52, 53, 53, 54, 54, 56, 59, 61, 64, 64, 66, 68, 68, 79, 80, 82, 82, 86, 89, 93, 97, 99, 103, 103, 104, 105, 106, 107, 108, 111, 113, 113, 114, 115, 116, 118, 121, 121, 139, 321, 323, 324, 325, 325, 327, 328, 328, 336, 336, 336, 338, 340, 340, 340, 340, 345, 348, 350, 356, 835, 836, 837, 837, 841, 844, 844, 844, 846, 846, 854, 864, 864, 877, 877, 879], "ζ = 1/4*": [13, 13, 23, 32, 36, 41, 47, 49, 51, 52, 52, 54, 55, 56, 56, 59, 59, 60, 64, 65, 66, 67, 79, 80, 82, 82, 86, 89, 93, 95, 100, 103, 103, 104, 104, 105, 109, 110, 111, 113, 113, 114, 115, 116, 117, 119, 125, 138, 321, 323, 325, 325, 325, 327, 328, 328, 336, 336, 336, 338, 340, 340, 340, 340, 345, 346, 352, 355, 835, 836, 837, 837, 841, 844, 844, 845, 845, 846, 856, 861, 868, 875, 878, 880], "ζ = 1/2": [24, 24, 25, 25, 42, 42, 47, 47, 49, 49, 53, 53, 56, 56, 57, 57, 60, 60, 62, 62, 66, 66, 81, 81, 81, 81, 88, 88, 94, 94, 101, 101, 104, 104, 104, 104, 111, 111, 111, 111, 114, 114, 115, 115, 117, 117, 133, 133, 322, 322, 325, 325, 326, 326, 328, 328, 336, 336, 337, 337, 340, 340, 340, 340, 345, 345, 354, 354, 835, 835, 837, 837, 842, 842, 844, 844, 845, 845, 859, 859, 872, 872, 880, 880]}}, "density_of_states": {"bin_width_cm-1": 50, "percent_of_modes": [10, 28, 19, 0, 0, 0, 22, 2, 0, 0, 0, 0, 0, 0, 0, 0, 11, 8]}, "mean_frequency_cm-1": 288, "mean_frequency_by_element_cm-1": {"Cs": 62, "Fe": 369, "O": 381}, "debye_temperature_of_the_mean_frequency_K": 552, "widest_gap_cm-1": 478, "branch_groups": [{"branches": 48, "range_cm-1": [0, 143], "kinetic_energy_percent": {"Cs": 50, "O": 38, "Fe": 12}}, {"branches": 20, "range_cm-1": [321, 356], "kinetic_energy_percent": {"O": 85, "Fe": 15}}, {"branches": 16, "range_cm-1": [834, 888], "kinetic_energy_percent": {"O": 79, "Fe": 21}}], "zero_point_energy_meV_per_atom": 53.6, "vibrational_free_energy_meV_per_atom": {"50 K": 52, "100 K": 47, "200 K": 26, "298 K": -4, "600 K": -134, "1000 K": -362}, "vibrational_entropy_J_per_K_mol_atoms": {"50 K": 6.4, "100 K": 14.4, "200 K": 25.5, "298 K": 33.1, "600 K": 48.4, "1000 K": 60.5}, "isochoric_heat_capacity_J_per_K_mol_atoms": {"50 K": 9.3, "100 K": 13.8, "200 K": 17.9, "298 K": 20.2, "600 K": 23.2, "1000 K": 24.3}, "isochoric_specific_heat_at_298_K_J_per_g_K": 0.367, "mean_on_site_force_constant_N_per_m": {"Cs": 35, "Fe": 792, "O": 220}, "rms_displacement_along_one_axis_at_298_K_Å": {"Cs": 0.146, "Fe": 0.12, "O": 0.165}, "rms_displacement_along_one_axis_at_0_K_Å": {"Cs": 0.048, "Fe": 0.046, "O": 0.076}, "rms_displacement_by_axis_at_298_K_Å": {"Cs": {"a": 0.148, "b": 0.144, "c": 0.145}, "Fe": {"a": 0.122, "b": 0.12, "c": 0.119}, "O": {"a": 0.163, "b": 0.165, "c": 0.166}}}, "ground_state": {"method": "r²SCAN+U", "program": "dft", "energy_above_hull_meV_per_atom": 45, "magnetic_order": "ferromagnetic", "kind_of_order_is_decided_in_this_method": false}, "notes_on_the_results": {"notes": ["The zone's boundary is listed only where a wave doubles the cell. The softest mode there has 72% of its kinetic energy on Cs, 15% on O and 13% on Fe, and moves the atoms mostly along a.", "The forces are those of its calculated ferromagnetic order at 0 K.", "The remaining notes are on the crystal's structure and ground state.", "The magnetic order is undecided, since the lowest states are too close to rank with confidence.", "The gap depends on the order: in r²SCAN+U and on the same k-points, another state, with opposed spins and no net moment, has a gap that is 0.14 eV wider."]}, "run_times": {"this_property": ["r²SCAN+U single point, 110 runs (spin-polarised): from 33 s (28 atoms, 64 k-points) to 3.1 min (56 atoms, 32 k-points) on 16 vCPUs (AMD EPYC), summing to 3.4 h.", "PBEsol+U single point, 3 runs (28 atoms, spin-polarised): from 34 s (16 k-points) to 56 s (72 k-points) on 4 vCPUs, summing to 2.2 min.", "PBEsol+U search for the lowest filling of the orbitals (28 atoms, 8 k-points, spin-polarised, light settings): 6.9 min on 4 vCPUs (Intel Xeon Platinum 8259CL).", "PBEsol+U relaxation (28 atoms, 16 k-points, spin-polarised, 6 steps): 70 s on 4 vCPUs (Intel Xeon Platinum 8488C).", "PBEsol+U single point with band energies (28 atoms, 72 k-points, bands at 44 k-points, spin-polarised): 40 s on 16 vCPUs (AMD EPYC).", "PBEsol+U single point with band energies (28 atoms, 72 k-points, bands at 15 k-points, spin-polarised): 61 s on 4 vCPUs (Intel Xeon 6975P-C).", "PBEsol+U DFPT permittivity and Born charges with their ground state (28 atoms, 36 k-points, further k-points of its own for the field's response, spin-polarised): 1.7 min on 16 vCPUs (AMD EPYC).", "phonopy, phonon spectrum and thermal properties from given force constants (28 atoms): 6 s on 4 vCPUs (AMD EPYC).", "phonopy, phonon density of states from given force constants (28 atoms): 3 s on 4 vCPUs (AMD EPYC).", "phonopy, phonon dispersion from given force constants (28 atoms): 2 s on 4 vCPUs (AMD EPYC).", "Together these used 55 vCPU-hours."]}}